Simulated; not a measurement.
{"kind": "a ferroelectric domain wall in a random alloy", "material": "Hf₀.₉₂₉Ce₀.₀₇₁O₂", "phase": "the polar orthorhombic phase (Pca2₁), with its long axis a, its polar and spacer layers of oxygen stacked along b, and its polar axis c. Its non-polar parent is taken as the cubic fluorite", "condition": "on its own relaxed lattice", "wall": "180° wall on (010), with the tetragonal pattern reversed and the polar layers in register, which is locally Pbca", "domains": "B is A under the operation (a,b,−c) about a cation's site of the cubic fluorite. The tetragonal pattern is the oxygen columns' alternating shift along a.", "route": "As the wall moves, the threefold oxygens pass through the cations' plane, into the next tetrahedron along c. A layer that is half switched shears towards the monoclinic phase, and isn't counted as a form of this wall.", "method": "Plane-wave PAW DFT at 0 K, with no applied field and no zero-point energy, in the DFT code, whose builds are named with the runs below. The main method is r²SCAN+rVV10, on whose forces the structures were relaxed. The periodic cell has 168 sites and two walls, and is 35 Å long. It holds one random arrangement (number 1), with the guests spread evenly over the planes, and its lattice is the single domain's, relaxed in the host's shape. The wall's energy is the mean of four walls, from two cells in which the domains have changed places, so that the alloy's local preference for either domain cancels. One wall was then put at four places, 5.1 Å apart, which climbing elastic bands join. The learned potential PET-MAD proposed starts and steps. It relaxed 6 shaken copies of each single domain, 11 of each place of the wall and several starting paths for each band, and DFT tried the lowest. A copy of a single domain in which a row had reversed wasn't counted, though in a rich alloy one can be lower. The values in r²SCAN, PBEsol, LDA and HSE06 are single points on the main method's structures, stretched as each one's lattice of the pure host is, which tend to agree better than separate relaxations would. In a rich alloy the pure host's stretch leaves the other methods under stress. The DFT code's energies are on a shifted 2×2×1 k-mesh, at a cutoff of 540 eV (510 in HSE06). Its search for lower electronic states was on for each of those points, which were closed shells, without spin.", "numerical_checks": "One arrangement in a small cell is only a sample. Along one series of AlScN the wall's energy strayed from a smooth trend by up to about 20%. Barriers hold only for the cell that is named, since in AlN eight lone defects' effects on one changed by 100% of their mean size, on average, in a cell of twice the area.", "series": ["The 180° wall on (010), with the tetragonal pattern reversed and the polar layers in register, which is locally Pbca, moving so that the threefold oxygens pass through the cations' plane, into the next tetrahedron along c, in HfO₂ alloyed with Ce, in arrangement 1, changing the share of its Hf that is replaced", "The 180° wall on (010), with the tetragonal pattern reversed and the polar layers in register, which is locally Pbca, moving so that the threefold oxygens pass through the cations' plane, into the next tetrahedron along c, in HfO₂ with about 6% of its Hf replaced, in arrangement 1, changing the guests"], "lab_check": "No measured wall energy, barrier or binding energy was found for HfO₂ or ZrO₂, so these values are unchecked. Of the first twelve 180° walls calculated in Hf₀.₅Zr₀.₅O₂, the main method's lowest is the one that is locally Pbca, which is the one that has been imaged (PMC8814215). That is a weak test, since earlier calculations agree. A preprint's line scans find more La at two of HfO₂'s walls than in the domains (arXiv:2603.15041), and our mark, set beforehand, was that La paired with a vacancy binds by over 0.05 eV at more than half of the walls. It does so at four of the six that were calculated, one of them by only 0.07 eV, and the other two give no binding, since the vacancy hops. That too is weak, as it tests only a sign, and our rule for telling a hop was settled after those runs.", "wall_energy_mJ_per_m2": {"r²SCAN+rVV10": -42, "r²SCAN": -30, "PBEsol": -34, "LDA": -43, "HSE06": -20}, "mean_barrier_of_the_three_steps_in_both_directions_mJ_per_m2": {"r²SCAN+rVV10": 270, "r²SCAN": 276, "PBEsol": 263, "LDA": 280, "HSE06": 298}, "agreement": "The methods agree on the sign of the wall's energy, and span 53% of the largest value. The methods agree on the sign of the mean barrier to one step of the wall, and span 12% of the largest value.", "frame": "The wall lies in the xy plane, with the domain A above it and B below, and a step moves it upwards, so that B grows. From the non-polar parent, A's cations are shifted against its anions towards +x, and B's towards −x, and at a 90° wall both towards +z as well. A row is a line of atoms along x.", "steps": [{"band": 1, "cations_beside_the_oxygens_that_move": {"Hf": 8}, "barrier_upwards_and_downwards_eV": {"r²SCAN+rVV10": [0.844, 0.888], "r²SCAN": [0.869, 0.905], "PBEsol": [0.826, 0.864], "LDA": [0.867, 0.912], "HSE06": [0.947, 0.975]}}, {"band": 2, "cations_beside_the_oxygens_that_move": {"Hf": 7, "Ce": 1}, "barrier_upwards_and_downwards_eV": {"r²SCAN+rVV10": [0.95, 0.905], "r²SCAN": [0.982, 0.944], "PBEsol": [0.92, 0.881], "LDA": [0.952, 0.907], "HSE06": [1.047, 1.018]}}, {"band": 3, "cations_beside_the_oxygens_that_move": {"Hf": 8}, "barrier_upwards_and_downwards_eV": {"r²SCAN+rVV10": [0.884, 0.923], "r²SCAN": [0.908, 0.94], "PBEsol": [0.863, 0.898], "LDA": [0.908, 0.947], "HSE06": [0.984, 1.009]}}], "in_r²SCAN+rVV10": {"lattice_Å": {"a": 5.254, "b": 5.051, "c": 5.076}, "shift_between_the_domains_as_a_share_of_the_pure_host's": 1.03, "wall's_area_in_the_cell_Å2": 53.3, "pure_host's_wall_energy_mJ_per_m2": -39, "bonds_and_charges": {"about": "An ion's neighbours are the counter-ions within 1.27 times the mean of its three shortest bonds.", "in_a_single_domain": {"O": {"least_and_most_Bader_charge": [-1.38, -1.28]}, "Hf": {"ions_by_number_of_neighbours": {"7": 52}, "shortest_mean_longest_bond_Å": [2.001, 2.147, 2.273], "least_and_most_Bader_charge": [2.72, 2.74]}, "Ce": {"ions_by_number_of_neighbours": {"7": 4}, "shortest_mean_longest_bond_Å": [2.118, 2.278, 2.369], "least_and_most_Bader_charge": [2.41, 2.41]}}, "within_2.9_Å_of_the_walls": {"O": {"least_and_most_Bader_charge": [-1.38, -1.29]}, "Hf": {"ions_by_number_of_neighbours": {"7": 16}, "shortest_mean_longest_bond_Å": [2.003, 2.145, 2.251], "least_and_most_Bader_charge": [2.72, 2.73]}}}, "about_the_shift_between_the_domains": "It's the oxygens' travel on this route, which grows as the polar distortion weakens."}, "gap_on_the_k-mesh,_which_misses_Γ,_in_a_single_domain_and_with_the_walls_eV": {"r²SCAN+rVV10": [2.43, 2.4], "HSE06": [3.99, 3.95]}, "structure_in_r²SCAN+rVV10": {"about": "The atoms within 2.9 Å of the plane where the domains were joined, in Å.", "cell": [[5.076, 5.254, 0.0], [-5.076, 5.254, 0.0], [-0.003, 0.001, 35.293]], "atoms": ["O -0.569 1.965 -2.101", "O -3.113 5.936 -2.107", "O -0.579 4.576 -2.875", "O 1.949 3.324 -2.851", "O -0.594 7.200 -2.114", "O -3.131 0.684 -2.119", "O -5.631 4.593 -2.891", "O -3.106 3.307 -2.842", "Hf 0.086 0.187 -1.170", "Hf 2.614 2.458 -1.141", "Hf 0.077 5.436 -1.153", "Hf -2.451 2.439 -1.159", "O 1.341 1.386 0.249", "O -1.192 6.495 0.222", "O 1.305 3.899 -0.204", "O 3.860 4.006 -0.275", "O 1.342 6.617 0.225", "O -1.196 1.240 0.231", "O -3.756 3.883 -0.227", "O -1.223 3.996 -0.218", "Hf -0.002 2.810 1.142", "Hf -2.516 5.056 1.141", "Hf 0.067 8.066 1.139", "Hf 2.573 5.081 1.132", "O 0.493 1.886 2.878", "O -1.819 5.858 2.857", "O 0.760 4.480 2.212", "O 3.300 3.313 1.997", "O 0.637 7.182 2.891", "O -4.374 4.561 2.146", "O -1.887 3.263 2.101"]}, "run_times": ["r²SCAN+rVV10 relaxation of the unit cell, with starts or steps proposed by the learned potential PET-MAD, and its Berry phases (12 atoms): 73 s on 8 vCPUs (AMD EPYC).", "r²SCAN+rVV10 relaxations and elastic bands of a clean wall in the DFT code, with starts or steps proposed by the learned potential PET-MAD (84 atoms): 2,595 s on 8 vCPUs (AMD EPYC).", "r²SCAN+rVV10 single points, with a search for lower electronic states (84 atoms): 558 s on 8 vCPUs (AMD EPYC).", "r²SCAN+rVV10 relaxations of the alloy's two single domains, in the DFT code, with starts or steps proposed by the learned potential PET-MAD (168 atoms): 698 s on 16 vCPUs (Intel Xeon).", "r²SCAN+rVV10 relaxations of the alloy with the wall at one place, in the DFT code, with starts or steps proposed by the learned potential PET-MAD, 5 runs (168 atoms): 187 to 325 s each on 16 vCPUs (AMD EPYC, Intel Xeon).", "r²SCAN+rVV10 elastic bands of one step of the wall, in the DFT code, with starts or steps proposed by the learned potential PET-MAD, 3 runs (168 atoms): 1,080 to 2,393 s each on 16 vCPUs (AMD EPYC, Intel Xeon).", "r²SCAN+rVV10 single points, with a search for lower electronic states (168 atoms): 2,557 s on 16 vCPUs (Intel Xeon).", "r²SCAN relaxation of the unit cell, with starts or steps proposed by the learned potential PET-MAD, and its Berry phases (12 atoms): 61 s on 8 vCPUs (AMD EPYC).", "r²SCAN single points, with a search for lower electronic states (168 atoms): 3,769 s on 16 vCPUs (Intel Xeon).", "PBEsol relaxation of the unit cell, with starts or steps proposed by the learned potential PET-MAD, and its Berry phases (12 atoms): 63 s on 8 vCPUs (AMD EPYC).", "PBEsol single points, with a search for lower electronic states (168 atoms): 2,127 s on 16 vCPUs (AMD EPYC 9755).", "LDA relaxation of the unit cell, with starts or steps proposed by the learned potential PET-MAD, and its Berry phases (12 atoms): 55 s on 8 vCPUs (AMD EPYC).", "LDA single points, with a search for lower electronic states (168 atoms): 4,255 s on 16 vCPUs (Intel Xeon).", "HSE06 relaxation of the unit cell, with starts or steps proposed by the learned potential PET-MAD (12 atoms): 63 s on 8 vCPUs (AMD EPYC).", "HSE06 single points, with a search for lower electronic states (168 atoms): 313 s on one H100."]}